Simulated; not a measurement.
{"formula": "GdNi", "space_group": "Cmcm", "property": "relaxed structure and ground state", "method": {"name": "rVV10", "program": "VASP 6.6.1", "in_general": "The crystal is relaxed with density functional theory in VASP, a plane-wave PAW code, using rVV10, a nonlocal van der Waals functional, with spin. DFT starts from a learned potential's guess (PET-MAD or PET-OMat) where that lies near the starting structure, and from the starting structure too where the guess goes far. A few collinear magnetic orders are tried wherever a moment survives, and the relaxation keeps the starting symmetry unless such an order lowers it. All this is at 0 K, for perfectly ordered crystals, without zero-point energy, spin–orbit coupling or a Hubbard U. VASP gives the energies, forces and stresses, and our own optimiser moves the atoms and the cell, with the stress corrected for the finite cutoff."}, "structure": {"cell": {"a": 3.778, "b": 10.364, "c": 4.245}, "sites": [["Gd", "4c", 0, 0.1393, 0.25], ["Ni", "4c", 0, 0.4255, 0.25]], "relaxed_in": "rVV10", "starting_structure": "a measured one from the Crystallography Open Database", "before_relaxation": {"space_group": "Cmcm", "cell": {"a": 3.778, "b": 10.365, "c": 4.221}, "sites": [["Gd", "4c", 0, 0.14, 0.25], ["Ni", "4c", 0, 0.428, 0.25]]}}, "values": {"volume_Å3_per_atom": 20.78, "density_g_per_cm3": 8.63, "formation_energy_eV_per_atom": -0.437, "band_gap_eV": 0.0, "magnetic_order": "antiferromagnetic", "net_spin_moment_μB_per_formula_unit": 0.0, "largest_atomic_spin_moment_μB": 6.97}, "measured": ["Measured at an unlisted temperature: a = 3.778 Å, b = 10.365 Å and c = 4.221 Å (Blanco et al., Journal of Physics: Condensed Matter 4, 8233, 1992; COD 1539780). The relaxed volume is 0.6% larger. In the measured cell, the relaxed fractional coordinates put every atom within 0.03 Å of its measured place."], "notes_on_the_results": {"notes": ["Relaxed GdNi: space group Cmcm, 4 atoms in the primitive cell, 20.78 Å³ per atom, 8.63 g/cm³", "Neighbours: Gd has 7 Ni (2 at 2.91, 4 at 2.92 and 1 at 2.97 Å) and 8 Gd (2 at 3.58, 4 at 3.65 and 2 at 3.78 Å). Ni has 2 Ni at 2.62 Å (108° apart) and 7 Gd (2 at 2.91, 4 at 2.92 and 1 at 2.97 Å).", "Formation energy: −0.437 eV per atom, from hcp Gd (space group P6_3/mmc, antiferromagnetic in rVV10, unlike the real metal) and ferromagnetic fcc Ni (space group Fm-3m).", "Magnetism: undecided, since the lowest states are too close to rank with confidence. One has a net moment of 7.2 μB per formula unit, and the results here are for another, which is antiferromagnetic, with no net moment. Spins are opposed in all of the Gd–Gd pairs at 3.58 Å and in half at 3.65 Å. The spins form (110) layers 1.0 to 2.6 Å apart, two up and two down. The moments within atomic spheres, whose radii are about 0.4 of each atom's shortest bond and so grow with it, are Gd ±6.97, Ni ±0.04 μB.", "This is the lowest state found from nine collinear starts. On the structure relaxed from parallel spins, rougher runs with fewer k-points give the states these energies in meV per Gd, by the share of Gd–Gd pairs that are opposed: this order (all at 3.58 Å, half at 3.65 Å and all at 3.78 Å), −4.2; half at 3.58 Å, half at 3.65 Å and all at 3.78 Å, −1.0; parallel, 0; half at 3.58 Å, half at 3.65 Å and none at 3.78 Å, +2.7. With the full k-points, and relaxed only where that promised a gain, this state lies 3.5 meV per Gd below parallel spins. This order promised next to none, so its structure is the one to which the parallel start relaxed. The list leaves out further states, from +3.8 up.", "Band gap (rVV10): none, so it is a metal. The density of states at the Fermi level, averaged over about 0.1 eV, is 0.76 per eV per atom."]}, "run_times": {"this_calculation": ["VASP, rVV10 single point, 12 runs (spin-polarised): from 58 s (4 atoms, 75 k-points, light settings) to 56 min (8 atoms, 720 k-points) on 16 vCPUs, summing to 98 min.", "The learned potential PET-OMat, finite-difference Hessian to precondition DFT's relaxation, 2 runs (4 atoms): 7 s each on 4 vCPUs (Intel Xeon).", "VASP, rVV10 relaxation, 2 runs (4 atoms, spin-polarised, 4 steps): 8.6 min (216 k-points) and 18 min (1,440 k-points) on 16 vCPUs (AMD EPYC).", "VASP, rVV10 single point with band energies (8 atoms, 720 k-points, bands at 216 k-points, spin-polarised): 1.7 h on 16 vCPUs (Intel Xeon).", "Together these used 60 vCPU-hours."]}}